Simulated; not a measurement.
{"formula": "RbK2BAs2", "space_group": "C2/c", "property": "Bader charges", "method": {"name": "r²SCAN+rVV10, with Bader's analysis of the density", "program": "our DFT code", "known_error": "In our tests on over 100 crystals, our DFT code's and VASP's mean charges of an element differed by 0.01 e in the median, and by about 0.3 e at most, in perchlorates, where our DFT code's match a calculation with all the electrons."}, "notes": ["A Bader charge is not an oxidation state: in a salt it's usually smaller, and in an alloy it also counts how the atoms share the space.", "Our own script averages the atoms' charges, and gives any maximum of the density on a bond between two like atoms of a non-metal or metalloid to those atoms.", "The remaining notes are on the crystal's structure and ground state.", "The gap in r²SCAN+rVV10 is typically 20 to 30% too narrow, by our tests."], "structure": {"cell": {"a": 9.75, "b": 8.974, "c": 9.298, "beta": 111.42}, "sites": [["Rb", "4e", 0, 0.1502, 0.25], ["K", "8f", 0.2037, 0.4481, 0.9827], ["B", "4e", 0, 0.7779, 0.25], ["As", "8f", 0.1329, 0.226, 0.6479]], "relaxed_in": "r²SCAN+rVV10", "starting_structure": "a calculated one, made by putting other elements into a structure from the Materials Project or the Crystallography Open Database and relaxing it with the learned potential PET-OMat"}, "values": {"mean_charges_e": {"Rb": 0.76, "K": 0.78, "B": -0.31, "As": -1.01}, "mean_basin_volumes_Å3": {"Rb": 29.8, "K": 23.8, "B": 16.8, "As": 46.8}}, "ground_state": {"method": "r²SCAN+rVV10", "program": "our DFT code", "energy_above_hull_meV_per_atom": 0, "magnetic_order": "none"}, "run_times": {"this_property": ["Our DFT code, r²SCAN+rVV10 single point with Bader charges (12 atoms, 128 k-points): 9 s on 16 vCPUs (AMD EPYC)."]}}